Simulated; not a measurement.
{"formula": "BaSrAg2As2", "space_group": "P-3m1", "property": "band gap under pressure", "method": {"name": "r²SCAN+rVV10, from cells of slightly less and more volume with the shape and atoms relaxed, at 0 K", "program": "dft", "known_error": "In our tests of r²SCAN on nine mostly stiff crystals without moments, the gap's dE/d ln V was on average 1.0 eV from the measured one and its dE/dP 7 meV per GPa, though a soft crystal's error per GPa can be many times that."}, "caution": "The crystal's structure or ground state is in some doubt; see the notes after the results.", "structure": {"cell": {"a": 4.565, "c": 8.581}, "sites": [["Ba", "1a", 0, 0, 0], ["Sr", "1b", 0, 0, 0.5], ["Ag", "2d", "1/3", "2/3", 0.2671], ["As", "2d", "1/3", "2/3", 0.7402]], "relaxed_in": "r²SCAN+rVV10", "starting_structure": "a calculated one from the Open Quantum Materials Database"}, "values": {"gap_slope_with_pressure_meV_per_GPa": 66.8, "gap_slope_with_log_volume_eV": -3.54, "least_direct_gap_slope_with_log_volume_eV": -3.54, "hydrostatic_bulk_modulus_GPa": 53.0}, "ground_state": {"method": "r²SCAN+rVV10", "program": "dft", "energy_above_hull_meV_per_atom": 0, "band_gap_eV": 0.28, "magnetic_order": "none"}, "notes_on_the_results": {"notes": ["With 1% less and more volume (steps of 0.01 in ln V), and the shape and atoms relaxed, the pressure changes by +0.54 and −0.52 GPa, which is a bulk modulus of 53.0 GPa. Each 1% of volume changes a by 0.22% and c by 0.56%.", "The r²SCAN+rVV10 gap changes by +35 meV when squeezed and by −36 meV when stretched, so dE/d ln V is −3.54 eV and dE/dP is 66.8 meV per GPa.", "The gap stays direct, so the least direct gap has nearly the same slope.", "The remaining notes are on the crystal's structure and ground state.", "In r²SCAN+rVV10, a gap as narrow as this crystal's is often half the real one, or less."]}, "run_times": {"this_property": ["r²SCAN+rVV10 relaxation in a fixed cell, 5 runs (6 atoms, 320 k-points): from 7 s (1 step) to 10 s (3 steps) on 16 vCPUs (AMD EPYC), summing to 43 s.", "r²SCAN+rVV10 single point with band energies, 3 runs (6 atoms, 196 k-points, bands at 117 k-points): 19 to 20 s each on 4 vCPUs (AMD EPYC), summing to 58 s.", "Together these used 15 vCPU-minutes."]}}